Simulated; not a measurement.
{"material": "amorphous Ga₆₈In₂₅Zn₇ oxide", "nominal_atomic_percent": {"Ga": 27.59, "In": 10.14, "O": 59.43, "Zn": 2.84}, "how_its_cells_were_made": "The learned potential PET-MAD-S 1.6 cooled 6 melts of about 101 atoms (starting temperature 3000 to 3500 K) at 66 to 76 K/ps, with its pressure corrected to DFT's, to 45% of their starting temperature, and then to 300 K in a few ps. VASP, in r²SCAN+rVV10 without spin, then relaxed each glass's atoms and volume at 0 K. Springs kept the hot anions from pairing. So fast a quench leaves more disorder than a real glass has, and the composition may really crystallise or unmix.", "cell": "Number 4 of 6. One cell's values scatter about the glass's.", "atoms_in_the_cell": {"Ga": 27, "In": 11, "O": 59, "Zn": 2}, "structure": {"method": "A learned potential's quench, last relaxed in r²SCAN+rVV10 by our DFT code.", "cubic_cell_side_angstrom": 10.677, "positions_angstrom": {"Ga": [[6.86, 7.96, 4.74], [6.12, 9.34, 7.27], [0.44, 2.97, 8.15], [8.52, 1.65, 9.06], [1.8, 2.75, 3.84], [5.36, 6.1, 7.07], [8.69, 2.46, 6.39], [5.75, 2.48, 10.39], [7.34, 4.83, 4.78], [1.04, 5.47, 5.94], [2.36, 9.45, 0.54], [10.48, 0.49, 5.42], [2.88, 6.04, 3.85], [0.18, 7.0, 8.72], [7.49, 1.17, 3.74], [4.61, 3.68, 4.71], [2.9, 6.87, 9.48], [5.99, 5.34, 10.03], [8.09, 6.91, 2.26], [0.05, 5.01, 2.98], [6.95, 9.67, 2.17], [10.03, 9.62, 2.22], [2.97, 0.87, 5.8], [9.8, 2.18, 2.23], [3.35, 0.76, 8.67], [5.89, 10.43, 9.84], [6.8, 3.73, 2.19]], "In": [[0.41, 10.08, 8.4], [2.26, 9.18, 3.54], [10.11, 7.91, 5.31], [3.42, 3.86, 7.94], [4.92, 7.58, 1.39], [8.18, 7.98, 9.99], [9.2, 4.57, 10.64], [3.43, 4.34, 1.48], [1.1, 1.68, 0.22], [3.01, 8.55, 6.7], [4.24, 1.24, 2.34]], "O": [[3.83, 5.93, 8.27], [4.71, 4.49, 6.33], [7.53, 5.23, 2.97], [8.89, 1.4, 4.88], [9.19, 6.18, 9.37], [7.0, 9.46, 5.71], [3.44, 9.87, 5.11], [4.36, 5.77, 0.36], [1.83, 7.98, 8.3], [2.21, 6.97, 5.41], [8.02, 2.35, 2.35], [2.18, 4.36, 4.74], [6.87, 6.74, 0.52], [10.67, 3.24, 3.49], [6.35, 8.02, 2.92], [8.7, 8.5, 1.34], [5.96, 0.38, 3.12], [8.49, 4.26, 6.08], [4.45, 1.1, 10.3], [10.43, 3.21, 0.81], [4.97, 7.92, 6.86], [1.98, 10.66, 9.94], [0.21, 9.38, 3.93], [6.69, 5.9, 8.38], [4.82, 10.26, 8.27], [10.48, 1.94, 6.77], [9.73, 5.9, 1.65], [0.03, 0.66, 1.77], [1.4, 1.13, 4.72], [8.54, 7.55, 4.04], [6.54, 6.3, 5.53], [1.36, 4.41, 7.41], [3.68, 1.92, 7.17], [1.28, 6.11, 10.03], [5.88, 9.46, 0.72], [3.05, 10.32, 2.0], [3.44, 7.58, 2.94], [3.51, 8.21, 10.59], [7.16, 4.06, 0.28], [2.42, 2.55, 1.94], [7.6, 1.61, 7.52], [8.43, 10.41, 2.92], [2.19, 10.55, 7.33], [0.94, 8.68, 1.47], [7.12, 1.23, 10.24], [5.04, 3.78, 9.36], [10.11, 8.57, 9.39], [10.34, 6.56, 6.97], [10.27, 9.68, 6.47], [10.19, 1.02, 9.42], [7.12, 9.31, 8.85], [6.41, 3.25, 4.23], [9.36, 3.48, 8.77], [1.96, 2.59, 9.2], [3.7, 2.1, 4.31], [4.34, 4.94, 3.33], [10.6, 5.93, 4.52], [5.21, 2.95, 1.53], [1.74, 5.52, 2.28]], "Zn": [[8.52, 5.33, 7.71], [0.78, 6.83, 1.06]]}}, "density": {"method": "The volume that VASP's r²SCAN+rVV10 gave after the learned potential's quench.", "known_error": "It was 4% from the measured density (root mean square) in 45 oxide glasses and dense films.", "g_per_cm3": 5.76}, "thermal_conductivity": {"method": "Calculated by the harmonic theory of Allen and Feldman, in r²SCAN+rVV10 without spin, by our plane-wave PAW DFT code. That relaxed the cell's atoms again at its volume, to 0.003 eV/Å, and found its force constants by perturbation theory, at 500 eV and Γ. They were interpolated to 4×4×4 wavevectors, with the long-ranged forces of the Born charges. A mode's diffusivity sums its couplings to the others by the heat flux, and we gave that sum's delta function a Gaussian's standard deviation of 1.1 meV, which is four spacings of the lower half of the modes. The modes have Bose–Einstein statistics, and the structure is frozen at every temperature. Anharmonicity, the long free paths of sound waves, any electrons' heat and a film's interfaces are left out.", "known_error": "It usually reads low, and it failed its check on films. For about 55 bulk oxide glasses at room temperature, it gave a median 0.8 of the measured value, and 0.65 to 1.1 for eight in ten. About a quarter of those were measured as diffusivities, which we multiplied by our own heat capacities. For 19 oxide and nitride films the median was 0.8 too, but that range was 0.5 to 1.6, and it predicted the changes between one laboratory's films no better than assuming none. In–Zn and In–Ga–Zn oxides read 0.45 to 0.75, and no oxide of Hf or Zr could be checked. Other temperatures are nearly unchecked, and the cold values can be much lower still, as Si₃N₄'s was at 100 K.", "at_300_k_w_per_m_k": 0.822, "along_x_y_and_z_at_300_k_w_per_m_k": [0.755, 0.859, 0.853], "by_temperature_w_per_m_k": {"100 K": 0.461, "150 K": 0.606, "200 K": 0.705, "250 K": 0.774, "300 K": 0.822, "400 K": 0.883, "500 K": 0.916, "600 K": 0.936}}, "dielectric_response": {"method": "Perturbation theory in r²SCAN+rVV10 by our DFT code, on a shifted 2×2×2 mesh, with the ions' part from the harmonic modes at Γ. One soft mode can dominate that part in a cell.", "known_error": "These weren't themselves checked against measurements. In 356 oxide cells both constants were a median 2% above those of a method in VASP, whose static constant erred by about 25% against measured oxides. That one was 1.6 to 1.8 times too high for five of nine films with much La or Zr, and only 0.4 to 0.6 of the four highest measured constants, those of Nb₂O₅, SrTa₂O₆, LaLuO₃ and a bismuth borate.", "electronic_dielectric_constant": 3.81, "static_dielectric_constant": 14.0, "mean_born_charges_e": {"Ga": 2.94, "In": 3.26, "O": -2.03, "Zn": 2.16}}, "run_times": ["r²SCAN+rVV10 relaxation, perturbation theory with a field and Allen–Feldman sums in our DFT code (99 atoms): 575 s on 16 vCPUs (AMD EPYC)."]}